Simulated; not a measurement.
{"formula": "CoGa2", "space_group": "P4/mmm", "property": "magnetic moments under pressure", "method": {"name": "r²SCAN, from cells of slightly less and more volume with the shape and atoms relaxed, at 0 K", "program": "dft", "known_error": "In our tests of r²SCAN on three strongly magnetic metals, the net moment's fall with pressure was within 12% of the measured one in two of them, but three times too small in YFe₂, and in 29 crystals whose d ln m/d ln V was 1 or more, another meta-GGA found no magnetic order in half, and typically differed by a factor of two in the rest."}, "caution": "The crystal's structure or ground state is in some doubt; see the notes after the results.", "structure": {"cell": {"a": 4.085, "c": 2.626}, "sites": [["Co", "1a", 0, 0, 0], ["Ga", "2e", 0, 0.5, 0.5]], "relaxed_in": "r²SCAN", "starting_structure": "a calculated one, made by putting other elements into a structure from the Materials Project or the Crystallography Open Database and relaxing it with the learned potential PET-OMat"}, "values": {"log_moment_slope_with_log_volume": null, "hydrostatic_bulk_modulus_GPa": 132}, "ground_state": {"method": "r²SCAN", "program": "dft", "energy_above_hull_meV_per_atom": 0, "magnetic_order": "ferromagnetic", "kind_of_order_is_decided_in_this_method": false}, "notes_on_the_results": {"notes": ["With 2% less and more volume (steps of 0.02 in ln V), and the shape and atoms relaxed, in the same magnetic order, the pressure changes by +2.76 and −2.50 GPa, which is a bulk modulus of 132 GPa. Each 1% of volume changes a by 0.40% and c by 0.21%.", "The moments are too weak for a slope, at 0.032 μB per atom. From the squeezed cell to the stretched one, the integral of the spin density's size is 0.000, 0.032 and 0.060 μB per atom.", "The remaining notes are on the crystal's structure and ground state.", "The magnetic order is undecided, since the lowest states are too close to rank with confidence. DFT often gives a metal weak moments that the real one lacks, so this one's may not be real."]}, "run_times": {"this_property": ["r²SCAN relaxation in a fixed cell, 6 runs (3 atoms, 4,608 k-points, spin-polarised, 1 step): 7 to 16 s each on 16 vCPUs (AMD EPYC), summing to 71 s."]}}